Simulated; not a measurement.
{"formula": "RhAl5", "space_group": "Pmma", "property": "electric field gradients and quadrupole couplings", "method": {"name": "r²SCAN", "program": "dft", "known_error": "In our tests on 74 crystals, 83 quadrupole couplings of various elements lay typically 10% from the measured ones, and within 25% four times in five, though small ones can be far off."}, "notes": ["The gradients are for atoms at rest. Vzz is the tensor's principal value of largest size. A coupling is the size of eQVzz/h, for the isotope's tabulated quadrupole moment Q (Stone, IAEA, INDC(NDS)-0833, 2021). A site's number counts its element's sites in the structure's order."], "caution": "Some of these results are doubtful; see the notes after them.", "values": {"sites": {"Rh": {"Vzz_1e21_V_per_m2": -2.56, "asymmetry": 0.26}, "Al1": {"Vzz_1e21_V_per_m2": -4.73, "asymmetry": 0.5, "Vzz_axis": "towards a neighbouring Rh", "isotope": "27Al", "quadrupole_coupling_size_MHz": 16.8, "highest_NQR_line_MHz": 4.82}, "Al2": {"Vzz_1e21_V_per_m2": -3.54, "asymmetry": 0.41, "Vzz_axis": "along c (towards a neighbouring Rh)", "isotope": "27Al", "quadrupole_coupling_size_MHz": 12.5, "highest_NQR_line_MHz": 3.65}, "Al3": {"Vzz_1e21_V_per_m2": -0.16, "asymmetry": 0.08, "Vzz_axis": "along b", "isotope": "27Al", "quadrupole_coupling_size_MHz": 0.555, "highest_NQR_line_MHz": 0.166}, "Al4": {"Vzz_1e21_V_per_m2": 1.37, "asymmetry": 0.16, "Vzz_axis": "towards a neighbouring Al", "isotope": "27Al", "quadrupole_coupling_size_MHz": 4.86, "highest_NQR_line_MHz": 1.45}}}, "structure": {"cell": {"a": 7.922, "b": 3.874, "c": 6.419}, "sites": [["Rh", "2e", 0.25, 0, 0.2187], ["Al", "2a", 0, 0, 0], ["Al", "2e", 0.25, 0, 0.6028], ["Al", "2f", 0.25, 0.5, 0.9306], ["Al", "4j", 0.0537, 0.5, 0.3085]], "relaxed_in": "r²SCAN", "starting_structure": "a calculated one from the Alexandria database"}, "ground_state": {"method": "r²SCAN", "program": "dft", "energy_above_hull_meV_per_atom": 79, "magnetic_order": "none"}, "notes_on_the_results": {"notes": ["At Al3, a coarser mesh of k-points changes the gradient by 22%.", "By Löwdin's projections, Al1's p orbital along the axis of Vzz holds 0.83 electrons, and the two across it 0.64 each on average; Al2's p orbital along the axis of Vzz holds 0.69 electrons, and the two across it 0.51 each on average; Al4's p orbital along the axis of Vzz holds 0.67 electrons, and the two across it 0.73 each on average. These counts move charge from anions to cations, so they compare only between sites with like neighbours, and to about 0.03 electron. In our tests an imbalance of under 0.2 electron followed the gradient poorly.", "At Rh, a coarser mesh of k-points may change the gradient by up to a quarter, or by 0.04 × 10²¹ V/m² where it is small.", "The remaining notes are on the crystal's structure and ground state.", "Another structure of this formula, one from Alexandria in space group I4/mcm, lies 66 meV per atom below the crystal."]}, "run_times": {"this_property": ["r²SCAN single point with electric field gradients, 2 runs (12 atoms): 5 s (480 k-points) and 9 s (880 k-points) on 16 vCPUs (Intel Xeon).", "r²SCAN single point (12 atoms, 480 k-points): 8 s on 16 vCPUs (Intel Xeon).", "Together these used 5.9 vCPU-minutes."]}}